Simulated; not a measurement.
{"formula": "Na2MnSnI6", "space_group": "R3", "property": "relaxed structure and formation energy", "method": {"name": "r²SCAN+U+rVV10 (U = 1.7 eV on Mn)", "program": "our DFT code", "known_error": "On oxides and halides with a U in our tests, it missed measured formation enthalpies by 0.03 eV per atom and volumes by 2% on average. Its competing phases and elements may have used any of our builds. Put on one zero, their energies agreed within 0.13 meV per atom in nine of ten, but about one magnetic run in fifty ended in another state."}, "notes": ["A learned potential took the relaxation's first steps, and DFT finished it. No distortion of lower symmetry was looked for, except any that an order of spins or orbitals brings, so the crystal may be unstable against one.", "The values with spin–orbit coupling rest on a further run, with no atom moved and the spins started along c. All the others leave it out. In our tests on six compounds, our DFT code and VASP differed by 0.01 eV per atom on average in the coupling's effect on the formation energy.", "The hull is built from a list of measured and predicted phases of these elements, in the same method. Most of those were relaxed by a learned potential and then loosely by DFT, which in a few left the potential's cell as it was.", "The energies of the metals with a U, and of O₂, F₂ and Cl₂, each have a shift that is fitted to measured formation enthalpies.", "A label such as Na1 counts that element's sites, in the structure's order.", "The formation energy is relative to bcc Na, Mn's fitted energy, grey Sn and solid I₂.", "Our list of phases has no other structure of this formula, so none was compared.", "Its gap is called direct or indirect in the zone of the magnetic cell, which is twice as large as the crystal's primitive cell and folds its bands.", "In our tests on five chlorides and bromides, the gap in r²SCAN with a U was up to 1.5 eV too narrow.", "With spin–orbit coupling a gap in r²SCAN+U+rVV10 is usually too narrow, so it needn't be nearer the real one than the gap without.", "r²SCAN+U+rVV10 can choose the wrong magnetic order, or give one to a crystal that really has none."], "caution": "Some of these results are doubtful; see the notes after them.", "structure": {"cell": {"a": 7.74, "c": 21.05}, "sites": [["Na", "3a", 0, 0, 0], ["Na", "3a", 0, 0, 0.4942], ["Mn", "3a", 0, 0, 0.6846], ["Sn", "3a", 0, 0, 0.1866], ["I", "9b", 0.0094, 0.3615, 0.4252], ["I", "9b", 0.0341, 0.6764, 0.2648]], "relaxed_in": "r²SCAN+U+rVV10 (U = 1.7 eV on Mn)", "before_relaxation": {"source": "a calculated one from the Alexandria database", "space_group": "R3", "cell": {"a": 7.896, "c": 21.173}, "sites": [["Na", "3a", 0, 0, 0], ["Na", "3a", 0, 0, 0.4942], ["Mn", "3a", 0, 0, 0.6897], ["Sn", "3a", 0, 0, 0.1916], ["I", "9b", 0.0108, 0.3727, 0.4291], ["I", "9b", 0.0461, 0.6853, 0.2699]]}}, "values": {"formation_energy_eV_per_atom": -0.954, "energy_above_hull_meV_per_atom": 46, "band_gap_eV": 2.52, "gap_is_direct": false, "least_direct_gap_eV": 2.57, "density_g_per_cm3": 4.48, "volume_Å3_per_atom": 36.4, "magnetic_order": "antiferromagnetic", "kind_of_order_is_decided_in_this_method": true, "net_moment_μB_per_formula_unit": 0.0, "formation_energy_with_spin_orbit_eV_per_atom": -0.937, "band_gap_with_spin_orbit_eV": 2.39, "dimensions_of_bonding": 3, "is_polar": true, "nearest_neighbours_Å": {"Mn–I": 2.89, "Na–I": 3.11, "Sn–I": 3.12}, "neighbours": {"Na1": "6 I (3 at 3.11 and 3 at 3.20 Å) [NaI₆ octahedron, angles 81 to 100°]", "Na2": "6 I (3 at 3.12 and 3 at 3.21 Å) [NaI₆ octahedron, angles 79 to 100°]", "Mn": "6 I (3 at 2.89 and 3 at 2.98 Å) [MnI₆ octahedron, angles 87 to 94°]", "Sn": "6 I (3 at 3.12 and 3 at 3.24 Å) [SnI₆ octahedron, angles 86 to 95°]", "I1": "1 Mn at 2.89 Å, 2 Na at 3.12 and 3.20 Å and 1 Sn at 3.24 Å", "I2": "1 Mn at 2.98 Å, 2 Na at 3.11 and 3.21 Å and 1 Sn at 3.12 Å"}, "shortest_distances_of_other_pairs_Å": {"Na–Sn": 3.93}, "lowest_mixture_of_other_formulas": [{"formula": "NaI", "space_group": "Fm-3m", "share_of_atoms": 0.4, "formation_energy_eV_per_atom": -1.472, "structure_is_from": "the Materials Project"}, {"formula": "MnI2", "space_group": "P-3m1", "share_of_atoms": 0.3, "formation_energy_eV_per_atom": -0.848, "structure_is_from": "the Materials Project"}, {"formula": "SnI2", "space_group": "P3m1", "share_of_atoms": 0.3, "formation_energy_eV_per_atom": -0.523, "structure_is_by_analogy": true}], "energy_above_that_mixture_meV_per_atom": 46}, "notes_on_the_results": {"notes": ["Through its 6 I, Na1 shares a face with 1 Sn, edges with 3 Mn, and corners with 6 Na (Na–I–Na 125 to 131°) and 3 Sn. Through its 6 I, Na2 shares a face with 1 Mn, edges with 3 Sn, and corners with 6 Na (Na–I–Na 125 to 131°) and 3 Mn. Through its 6 I, Mn shares a face with 1 Na, edges with 3 Na, and corners with 3 Na and 6 Sn. Through its 6 I, Sn shares a face with 1 Na, edges with 3 Na, and corners with 3 Na and 6 Mn.", "Occupations of the d shells' natural orbitals, out of 1 for each spin, with U = 1.7 eV on Mn: Mn, majority 1.00 × 3, 0.99 × 2 and minority 0.10 × 2, 0.02 × 3.", "Its band edges weren't searched for again with spin–orbit coupling, so its gap with that may be too wide."]}, "run_times": {"relaxation_and_ground_state": ["The learned potential PET-OMat, first guess at the structure, which DFT may not use (10 atoms): 14 s on 4 vCPUs (Intel Xeon).", "Our DFT code, r²SCAN+U+rVV10 single point, 3 runs (10 atoms, spin-polarised): from 18 s (16 k-points, light settings) to 28 s (3×3×3 k-mesh) on 4 vCPUs (Intel Xeon), summing to 68 s.", "Our DFT code, r²SCAN+U+rVV10 single point, 3 runs (20 atoms, spin-polarised, light settings): from 9 s to 17 s (both of those: 16 k-points) on 16 vCPUs (Intel Xeon), summing to 36 s.", "Our DFT code, r²SCAN+U+rVV10 relaxation, 4 runs (spin-polarised): from 12 s (10 atoms, 128 k-points, 2 steps) to 74 s (20 atoms, 64 k-points, 2 steps) on 16 vCPUs, summing to 2.0 min.", "Our DFT code, r²SCAN+U+rVV10 relaxation (20 atoms, 75 k-points, spin-polarised, 2 steps): 9.7 min on 32 vCPUs (Intel Xeon).", "Our DFT code, r²SCAN+U+rVV10 single point (20 atoms, 75 k-points, spin-polarised): 7.8 min on 32 vCPUs (Intel Xeon).", "Our DFT code, r²SCAN+U+rVV10 single point with band energies, 3 runs (20 atoms, spin-polarised): from 25 s (12 k-points, bands at 10 k-points) to 3.1 min (64 k-points, bands at 65 k-points) on 16 vCPUs (Intel Xeon), summing to 5.7 min.", "Our DFT code, r²SCAN+U+rVV10+SOC single point with band energies (20 atoms, 12 k-points, bands at 10 k-points): 1.7 min on 16 vCPUs (Intel Xeon).", "Together these used 12 vCPU-hours."]}}